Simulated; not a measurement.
{"formula": "CaAgBiTe3", "space_group": "P2_1/m", "property": "Bader charges", "method": {"name": "r²SCAN+rVV10, with Bader's analysis of the density", "program": "our DFT code", "known_error": "In our tests on over 100 crystals, our DFT code's and VASP's mean charges of an element differed by 0.01 e in the median, and by about 0.3 e at most, in perchlorates, where our DFT code's match a calculation with all the electrons."}, "notes": ["Sites are numbered by element in the order of the structure's list, and are given only where an element's atoms differ by 0.05 e or more.", "A Bader charge is not an oxidation state: in a salt it's usually smaller, and in an alloy it also counts how the atoms share the space.", "Our own script averages the atoms' charges, and gives any maximum of the density on a bond between two like atoms of a non-metal or metalloid to those atoms.", "The values leave out spin–orbit coupling.", "The remaining notes are on the crystal's structure and ground state.", "The ground state's two gaps alone don't show whether spin–orbit coupling has inverted the bands.", "r²SCAN+rVV10 puts Cu's and Ag's filled d levels too high, so such a compound's gap is typically 0.6 to 1.1 eV too narrow, and can close.", "With spin–orbit coupling a gap in r²SCAN+rVV10 is usually too narrow, unless the bands are inverted, so it needn't be nearer the real one than the gap without."], "structure": {"cell": {"a": 8.813, "b": 4.363, "c": 9.788, "beta": 101.76}, "sites": [["Ag", "2e", 0.076, 0.25, 0.0784], ["Ca", "2e", 0.1798, 0.25, 0.7581], ["Bi", "2e", 0.6705, 0.25, 0.6613], ["Te", "2e", 0.0892, 0.25, 0.3765], ["Te", "2e", 0.5862, 0.25, 0.3394], ["Te", "2e", 0.7392, 0.25, 0.9926]], "relaxed_in": "r²SCAN+rVV10", "starting_structure": "a calculated one from the Alexandria database"}, "values": {"mean_charges_e": {"Ag": 0.03, "Ca": 1.48, "Bi": 0.88, "Te": -0.8}, "charges_of_unlike_sites_e": {"Te1": -0.84, "Te2": -0.83, "Te3": -0.72}, "mean_basin_volumes_Å3": {"Ag": 21.0, "Ca": 15.5, "Bi": 25.5, "Te": 40.8}}, "ground_state": {"method": "r²SCAN+rVV10", "program": "our DFT code", "energy_above_hull_meV_per_atom": 64, "magnetic_order": "none"}, "run_times": {"this_property": ["Our DFT code, r²SCAN+rVV10 single point with Bader charges (12 atoms, 100 k-points): 17 s on 16 vCPUs (AMD EPYC)."]}}